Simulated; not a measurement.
{"formula": "BiFe(BO3)2", "space_group": "R-3", "property": "Bader charges", "method": {"name": "r²SCAN+U (U = 2.5 eV on Fe), with Bader's analysis of the density", "program": "our DFT code", "known_error": "In our tests on over 100 crystals, our DFT code's and VASP's mean charges of an element differed by 0.01 e in the median, and by about 0.3 e at most, in perchlorates, where our DFT code's match a calculation with all the electrons."}, "notes": ["A Bader charge is not an oxidation state: in a salt it's usually smaller, and in an alloy it also counts how the atoms share the space.", "Our own script averages the atoms' charges, and gives any maximum of the density on a bond between two like atoms of a non-metal or metalloid to those atoms.", "The values leave out spin–orbit coupling.", "The remaining notes are on the crystal's structure and ground state.", "In our tests on oxides, the gap in r²SCAN with a U missed measured ones by 0.5 eV on average, and was about as often too wide as too narrow.", "r²SCAN+U can choose the wrong magnetic order, or give one to a crystal that really has none."], "values": {"mean_charges_e": {"Bi": 2.09, "Fe": 2.02, "B": 2.41, "O": -1.49}, "mean_basin_volumes_Å3": {"Bi": 17.2, "Fe": 7.6, "B": 1.6, "O": 13.4}}, "structure": {"cell": {"a": 4.875, "c": 15.823}, "sites": [["Bi", "3a", 0, 0, 0], ["Fe", "3b", 0, 0, 0.5], ["B", "6c", 0, 0, 0.2399], ["O", "18f", 0.0331, 0.4069, 0.9089]], "relaxed_in": "r²SCAN+U (U = 2.5 eV on Fe)", "starting_structure": "a calculated one, made by putting other elements into a structure from the Materials Project or the Crystallography Open Database and relaxing it with the learned potential PET-OMat"}, "ground_state": {"method": "r²SCAN+U", "program": "our DFT code", "energy_above_hull_meV_per_atom": 11, "magnetic_order": "antiferromagnetic"}, "run_times": {"this_property": ["Our DFT code, r²SCAN+U single point with Bader charges (20 atoms, 256 k-points, spin-polarised): 32 s on 16 vCPUs (AMD EPYC)."]}}